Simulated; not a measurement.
{"formula": "Ba2Tb2Mn4O11", "space_group": "Ibam", "property": "magnetic ground state among collinear orders", "method": {"name": "r²SCAN+U (U = 1.7 eV on Mn)", "program": "our DFT code", "known_error": "On oxides and halides with a U in our tests, it told rightly whether a magnet has a net moment or is an antiferromagnet in 158 of 184, missed measured ordered moments by 0.3 μB on average, and gave an order to 10 of 11 that really have none. Its competing phases and elements may have used any of our builds. Put on one zero, their energies agreed within 0.13 meV per atom in nine of ten, but about one magnetic run in fifty ended in another state."}, "notes": ["The moments are spins alone, and a site's is that within a sphere whose radius is about 0.4 of its atom's shortest bond.", "A label such as Mn1 counts that element's sites, in the structure's order.", "Tb is calculated as trivalent, with its 4f electrons held in the core, so their moment and levels are left out. Its PAW file is pslibrary's, regenerated with an added f projector that was set by agreement with VASP.", "Tb's filled 4f level can really lie above the anions' bands, and narrow the gap greatly.", "In our tests on oxides, the gap in r²SCAN with a U missed measured ones by 0.5 eV on average, and was about as often too wide as too narrow."], "caution": "Some of these results are doubtful; see the notes after them.", "values": {"magnetic_order_without_4f_moments": "antiferromagnetic", "kind_of_order_is_decided_in_this_method": true, "net_moment_without_4f_moments_μB_per_formula_unit": 0.0, "site_moments_without_4f_moments_μB": {"Mn1": [3.24, -3.24], "Mn2": [3.26, -3.26], "O2": [0.07, -0.07], "O5": [0.04, -0.04]}, "list_of_orders": [{"order": "spins opposed in all of the Mn2–Mn2 pairs at 3.50 Å, none of the Mn1–Mn1 pairs at 3.79 Å, none of the Mn2–Mn2 pairs at 3.79 Å, all of the Mn1–Mn1 pairs at 3.84 Å and none of the Mn1–Mn2 pairs at 4.01 Å", "energy_meV_per_magnetic_atom": -9.6}, {"order": "the ground state's order (spins opposed in all of the Mn2–Mn2 pairs at 3.50 Å, all of the Mn1–Mn1 pairs at 3.79 Å, all of the Mn2–Mn2 pairs at 3.79 Å, all of the Mn1–Mn1 pairs at 3.84 Å and none of the Mn1–Mn2 pairs at 4.01 Å)", "energy_meV_per_magnetic_atom": -7.1}, {"order": "spins opposed in none of the Mn2–Mn2 pairs at 3.50 Å, all of the Mn1–Mn1 pairs at 3.79 Å, all of the Mn2–Mn2 pairs at 3.79 Å, none of the Mn1–Mn1 pairs at 3.84 Å and none of the Mn1–Mn2 pairs at 4.01 Å", "energy_meV_per_magnetic_atom": -2.2}, {"order": "parallel spins", "energy_meV_per_magnetic_atom": 0}, {"order": "spins opposed in all of the Mn2–Mn2 pairs at 3.50 Å, all of the Mn1–Mn1 pairs at 3.79 Å, all of the Mn2–Mn2 pairs at 3.79 Å, all of the Mn1–Mn1 pairs at 3.84 Å and all of the Mn1–Mn2 pairs at 4.01 Å", "energy_meV_per_magnetic_atom": 43}]}, "structure": {"cell": {"a": 8.189, "b": 15.297, "c": 7.551}, "sites": [["Ba", "8j", 0.2482, 0.2481, 0], ["Tb", "8j", 0.2243, 0.9948, 0], ["Mn", "8g", 0, 0.1248, 0.25], ["Mn", "8g", 0, 0.3881, 0.25], ["O", "4a", 0, 0, 0.25], ["O", "8g", 0, 0.2481, 0.25], ["O", "8j", 0.0276, 0.8837, 0], ["O", "8j", 0.0432, 0.4062, 0], ["O", "16k", 0.2294, 0.4007, 0.2825]], "relaxed_in": "r²SCAN+U (U = 1.7 eV on Mn)", "starting_structure": "a calculated one from the Materials Project"}, "ground_state": {"method": "r²SCAN+U", "program": "our DFT code", "energy_above_hull_meV_per_atom": 3}, "notes_on_the_results": {"notes": ["By their coarse meshes of k-points, the list's energies can be several meV off.", "Spins are opposed in all of the Mn2–Mn2 pairs at 3.42 Å and in all of the Mn1–Mn1 pairs at 3.78 Å. The spins form (011) layers 1.6 to 1.8 Å apart, two up and two down. The pairs that O bridges at over 140° are Mn–O–Mn at 3.78 Å (153 to 164°) and 3.82 Å (180°), all opposed; and Mn–O–Mn at 4.03 Å (180°) and 4.10 Å (159°), all parallel.", "This is the lowest state found from 59 collinear starts. The list's distances and energies, per Mn, are from rougher runs with fewer k-points, on the structure relaxed from parallel spins. With the two compared states relaxed and with the full k-points, this state lies 12.5 meV per Mn below parallel spins. The order that is lowest in the list has no final run to set against this one, so the pattern of the opposed spins is in doubt. The list leaves out further states, from −1.5 up.", "The electrons with a U may settle in several states, and this is the lowest that a search found in this cell."]}}